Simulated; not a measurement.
{"formula": "InGa2N3", "space_group": "Cmc2_1", "property": "point defect", "of": {"defect": "Ga on In's site"}, "method": {"name": "HSE06 supercell at one k-point, with the atoms held where r²SCAN left them after a search in PBEsol, and corrected for its size", "program": "VASP 6.6.1, with our DFT code for the band gap and the permittivities, and pydefect 0.10.1 for the correction", "known_error": "This sort of defect wasn't checked systematically, but donors' levels deeper than 0.1 eV were 0.3 eV from measured ones on average, and anion vacancies' 0.5 eV."}, "notes": ["Charges from +2 to −2 were calculated, in a supercell of 72 atoms whose images lie 9.9 Å apart. There, at one mean-value k-point, away from Γ, VASP relaxed 17 defect structures with PBEsol, and then, with r²SCAN, the best at each charge that the defect held. A relaxation stops, often at its first step in the second functional, once it is predicted to gain under 4 meV more in the first or 8 meV in the second, and that gain is counted. One that runs out of steps may have up to 50 meV left. The size correction (after Kumagai and Oba) uses a static permittivity of 10.6 to 12.0 by axis.", "VASP then ran HSE06 on one of the defect's structures and on the perfect cell, with the atoms held. Those are the states that were stable in r²SCAN or might become so, and the hybrid hasn't tested any other charge. The valence-band top is the perfect cell's highest level, moved by r²SCAN's step from its k-point to the true top, and the gap of 2.2 eV is HSE06's by our DFT code.", "An electron that might trap itself beside it wasn't sought. Only the nearest neighbours are listed, so longer bonds may be left out.", "The remaining notes are on the crystal's structure and ground state.", "The gap in r²SCAN is typically 20 to 30% too narrow, by our tests."], "values": {"host_band_gap_eV": 2.16, "stable_charges": [0], "transition_levels": []}, "structure": {"cell": {"a": 9.919, "b": 5.72, "c": 5.335}, "sites": [["In", "4a", 0, 0.1751, 0], ["Ga", "8b", 0.1705, 0.3366, 0.4968], ["N", "4a", 0, 0.1926, 0.5935], ["N", "8b", 0.1804, 0.3467, 0.1304]], "relaxed_in": "r²SCAN", "starting_structure": "a calculated one from the Materials Project"}, "ground_state": {"method": "r²SCAN", "program": "our DFT code", "energy_above_hull_meV_per_atom": 12, "magnetic_order": "none"}, "notes_on_the_results": {"notes": ["The defect is neutral at every Fermi level, with no level found in the gap. No positive state was found to be stable in the gap. No negative state was found to be stable in the gap.", "Counting from the valence-band top, the study from r²SCAN's energies, in the same gap, has no level in the gap.", "At a charge of 0, it has 4 N at 1.99 Å, where In had 4 N at 2.16 Å."]}, "run_times": {"this_property": ["Our DFT code, r²SCAN single point (12 atoms, 72 k-points): 5 s on 4 vCPUs (Intel Xeon 6975P-C).", "Our DFT code, HSE06 single point (12 atoms, 90 k-points): 46 s on 16 vCPUs (AMD EPYC).", "Our DFT code, r²SCAN single point with band energies (12 atoms, 150 k-points, bands at 4 k-points): 10 s on 4 vCPUs (AMD EPYC 9R45).", "Our DFT code, r²SCAN DFPT Γ-point phonons, permittivity and Born charges with their ground state (12 atoms, 144 k-points, 576-point k-mesh for the density and further k-points of its own for the field's response): 6.2 min on 4 vCPUs (AMD EPYC).", "pydefect, finite-size charge corrections, 14 runs: 2 to 4 s each on 4 vCPUs (AMD EPYC), summing to 34 s.", "Its runs, timed or not, include those on the perfect crystal, and the semilocal search for the defect's structures."]}}